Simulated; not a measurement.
{"material": "β-Al₀.₇₅In₀.₂₅GaO₃/β-Al₀.₂₅Ga₁.₇₅O₃ on β-Al₀.₂₅Ga₁.₇₅O₃(010)", "family": "junctions of β-Ga₂O₃'s alloys", "design": {"substrate": "beta-Al0.25Ga1.75O3", "face": "010", "first": "beta-Al0.75In0.25GaO3", "second": "beta-Al0.25Ga1.75O3"}, "junction": "β-Al₀.₇₅In₀.₂₅GaO₃/β-Al₀.₂₅Ga₁.₇₅O₃ on β-Al₀.₂₅Ga₁.₇₅O₃(010)", "structure": "β-gallia", "substrate": "β-Al₀.₂₅Ga₁.₇₅O₃", "face": "(010)", "method": {"program": "dft", "version": "0.2.0 for most permittivities and relaxations of superlattices", "settings": "PAW at 520 eV. Each layer is relaxed in r²SCAN as a strained bulk crystal. Its band edges are those of a dielectric-dependent hybrid, which is PBE0 with its share of exact exchange set once to the inverse of the layer's electronic permittivity in r²SCAN. r²SCAN adds the shifts from a finer k-mesh and from spin–orbit coupling. The potentials at the atoms of an r²SCAN superlattice line up the two layers, whose middles are held while the interfaces relax, and the barriers are the mean of its two interfaces'."}, "check_against_measurements": {"summary": "The barrier for electrons was compared with 10 measured junctions of β-(Al,Ga)₂O₃ on β-Ga₂O₃ (Bhuiyan et al., 2020, 2021 and 2023; Wakabayashi et al., 2018), each a valence offset from photoemission plus measured gaps, with up to 52% Al, which was rounded to eighths. Its mean error was 0.07 eV in a value and 0.12 eV in a change between two junctions, but nine of the ten come from one laboratory and are uncertain by 0.15 to 0.2 eV, and four are on (100), which isn't offered here since its calculated value depends by up to 0.2 eV on where the alloy's cell is cut. The barrier for holes, on which the type of alignment rests, failed its check, and the face's effect, alloys with In or more Al, other substrates and the gaps are unchecked.", "properties": {"barrier for electrons": {"bar": "met", "least_change_taken_as_resolved": "0.2 eV"}}, "failed": {"barrier for holes": "an error in a change of 0.133 eV, against a bar of 0.06 and 0.125 for predicting no change"}}, "warnings": "An alloy is one small ordered cell, the interfaces are undoped, and the atoms don't vibrate. Whether a layer could be grown, or would relax its strain, separate or take another structure, is untested.", "definitions": "The barrier for electrons is the second layer's conduction edge less the first's, and that for holes is the first's valence edge less the second's. Of the four methods, the last is the result, and the only one that the check against measurements speaks of. The substrate only sets the lattice in the plane. Strain is positive under tension, against a lattice that in an alloy is interpolated linearly between calculated ones.", "barriers_from_the_first_layer_into_the_second_eV": {"r²SCAN": {"electrons": -0.238, "holes": 0.078}, "HSE06": {"electrons": -0.198, "holes": 0.071}, "dielectric-dependent hybrid": {"electrons": -0.25, "holes": -0.024}, "that hybrid with spin–orbit coupling": {"electrons": -0.25, "holes": -0.024}}, "calculated_alignment": "between straddling and staggered, as one barrier is under 0.1 eV", "layers": [{"material": "β-Al₀.₇₅In₀.₂₅GaO₃", "is_an_ordered_model_of_an_alloy": true, "strains_along_the_cell_vectors_in_the_plane_percent": [-0.09, -0.57], "principal_strains_in_the_plane_percent": [-0.87, 0.04], "strain_along_the_growth_percent": -0.22, "mean_bonds_A": {"In–O": 2.126, "Al–O": 1.944, "Ga–O in tetrahedra": 1.842}, "electronic_permittivity_r2scan": 3.49, "share_of_exact_exchange": 0.287, "orbitals_of_the_edges_r2scan": {"valence": {"O 2p": 0.982, "Ga 3d": 0.01}, "conduction": {"O 2s": 0.295, "O 2p": 0.073, "In 5s": 0.151, "Al 3s": 0.122, "Ga 4s": 0.345, "Ga 4p": 0.008}}, "gap_eV": {"r²SCAN": 3.37, "HSE06": 4.478, "dielectric-dependent hybrid": 5.583, "that hybrid with spin–orbit coupling": 5.584}, "structure_before_relaxing_A": {"symbols": ["O", "O", "O", "O", "O", "O", "O", "O", "O", "O", "O", "O", "In", "Al", "Al", "Al", "Ga", "Ga", "Ga", "Ga"], "cell": [[5.785, 0.0, 0.0], [-2.9179, 11.843862, 0.0], [0.0, 0.0, 3.044656]], "positions": [[0.154896, 1.954237, 0.0], [2.752158, 2.048988, 0.0], [0.039466, 5.874555, 0.0], [2.827633, 5.969306, 0.0], [0.114941, 9.794874, 0.0], [2.712203, 9.889625, 0.0], [4.286583, 0.047375, 1.522328], [1.573892, 3.872943, 1.522328], [4.171153, 3.967694, 1.522328], [-1.304054, 7.876168, 1.522328], [1.293208, 7.970919, 1.522328], [-1.419484, 11.796486, 1.522328], [2.976424, 4.026913, 0.0], [-0.109324, 7.816949, 0.0], [1.349626, 1.895018, 1.522328], [1.517474, 9.948844, 1.522328], [4.336464, 1.065948, 0.0], [-1.469364, 10.777914, 0.0], [-0.010414, 4.855983, 1.522328], [2.877514, 6.987878, 1.522328]]}, "structure_after_relaxing_A": {"symbols": ["O", "O", "O", "O", "O", "O", "O", "O", "O", "O", "O", "O", "In", "Al", "Al", "Al", "Ga", "Ga", "Ga", "Ga"], "cell": [[5.785, 0.0, 0.0], [-2.9179, 11.843862, 0.0], [0.0, 0.0, 3.030371]], "positions": [[0.157568, 1.787414, -0.0], [2.660656, 1.882472, 0.0], [0.096823, 6.017495, 0.0], [2.86971, 6.164534, 0.0], [0.128359, 9.788474, 0.0], [2.649931, 9.870816, 0.0], [4.267048, -0.063868, 1.515186], [1.444645, 3.753921, 1.515186], [4.357035, 3.93125, 1.515186], [-1.195611, 7.940478, 1.515186], [1.274552, 8.066779, 1.515186], [-1.467916, 11.759352, 1.515186], [2.958148, 4.04848, -0.0], [-0.052054, 7.888323, 0.0], [1.285381, 1.769318, 1.515186], [1.476343, 9.958001, 1.515186], [4.296435, 0.977294, 0.0], [-1.501198, 10.727232, 0.0], [0.042352, 4.970893, 1.515186], [2.922788, 7.199957, 1.515186]]}}, {"material": "β-Al₀.₂₅Ga₁.₇₅O₃", "is_an_ordered_model_of_an_alloy": true, "strains_along_the_cell_vectors_in_the_plane_percent": [0.0, 0.0], "principal_strains_in_the_plane_percent": [0.0, 0.0], "strain_along_the_growth_percent": -0.18, "mean_bonds_A": {"Al–O": 1.942, "Ga–O": 1.993, "Ga–O in tetrahedra": 1.843}, "electronic_permittivity_r2scan": 3.66, "share_of_exact_exchange": 0.273, "orbitals_of_the_edges_r2scan": {"valence": {"O 2p": 0.985, "Ga 4p": 0.005, "Ga 3d": 0.006}, "conduction": {"O 2s": 0.314, "O 2p": 0.026, "Al 3s": 0.039, "Ga 4s": 0.607, "Ga 4p": 0.013}}, "gap_eV": {"r²SCAN": 3.211, "HSE06": 4.351, "dielectric-dependent hybrid": 5.309, "that hybrid with spin–orbit coupling": 5.31}, "structure_before_relaxing_A": {"symbols": ["O", "O", "O", "O", "O", "O", "O", "O", "O", "O", "O", "O", "Al", "Ga", "Ga", "Ga", "Ga", "Ga", "Ga", "Ga"], "cell": [[5.785, 0.0, 0.0], [-2.9179, 11.843862, 0.0], [0.0, 0.0, 3.023]], "positions": [[0.154896, 1.954237, 0.0], [2.752158, 2.048988, 0.0], [0.039466, 5.874555, 0.0], [2.827633, 5.969306, 0.0], [0.114941, 9.794874, 0.0], [2.712203, 9.889625, 0.0], [4.286583, 0.047375, 1.5115], [1.573892, 3.872943, 1.5115], [4.171153, 3.967694, 1.5115], [-1.304054, 7.876168, 1.5115], [1.293208, 7.970919, 1.5115], [-1.419484, 11.796486, 1.5115], [2.976424, 4.026913, 0.0], [-0.109324, 7.816949, 0.0], [1.349626, 1.895018, 1.5115], [1.517474, 9.948844, 1.5115], [4.336464, 1.065948, 0.0], [-1.469364, 10.777914, 0.0], [-0.010414, 4.855983, 1.5115], [2.877514, 6.987878, 1.5115]]}, "structure_after_relaxing_A": {"symbols": ["O", "O", "O", "O", "O", "O", "O", "O", "O", "O", "O", "O", "Al", "Ga", "Ga", "Ga", "Ga", "Ga", "Ga", "Ga"], "cell": [[5.785, 0.0, 0.0], [-2.9179, 11.843862, 0.0], [0.0, 0.0, 3.017484]], "positions": [[0.157082, 1.990999, 0.0], [2.77587, 2.116999, 0.0], [0.026928, 5.853687, 0.0], [2.831387, 5.894978, 0.0], [0.114387, 9.785463, 0.0], [2.722528, 9.902598, 0.0], [4.29579, 0.057468, 1.508742], [1.608932, 3.893944, 1.508742], [4.114843, 3.992403, 1.508742], [-1.323788, 7.848258, 1.508742], [1.297678, 7.954128, 1.508742], [-1.413045, 11.827394, 1.508742], [2.962351, 4.040322, 0.0], [-0.109235, 7.778723, 0.0], [1.374997, 1.91109, 1.508742], [1.513877, 9.958215, 1.508742], [4.33982, 1.100389, 0.0], [-1.459147, 10.781283, 0.0], [-0.02691, 4.808947, 1.508742], [2.86665, 6.941329, 1.508742]]}}], "superlattice": {"thicknesses_A": {"β-Al₀.₂₅Ga₁.₇₅O₃": 10.6, "β-Al₀.₇₅In₀.₂₅GaO₃": 10.6}, "atoms_held": [2, 5, 9, 12, 16, 19, 22, 25, 29, 32, 36, 39, 44, 47, 50, 53, 58, 61, 64, 67, 71, 74, 78, 81, 85, 88, 93, 96, 100, 103, 107, 110, 113, 116, 121, 124, 127, 130, 135, 138], "structure_before_relaxing_A": {"symbols": ["O", "O", "O", "O", "O", "O", "O", "O", "O", "O", "O", "O", "O", "O", "O", "O", "O", "O", "O", "O", "O", "O", "O", "O", "O", "O", "O", "O", "O", "O", "O", "O", "O", "O", "O", "O", "O", "O", "O", "O", "O", "O", "Al", "Al", "Al", "Al", "Ga", "Ga", "Ga", "Ga", "Ga", "Ga", "Ga", "Ga", "Ga", "Ga", "Ga", "Ga", "Ga", "Ga", "Ga", "Ga", "Ga", "Ga", "Ga", "Ga", "Ga", "Ga", "Ga", "Ga", "O", "O", "O", "O", "O", "O", "O", "O", "O", "O", "O", "O", "O", "O", "O", "O", "O", "O", "O", "O", "O", "O", "O", "O", "O", "O", "O", "O", "O", "O", "O", "O", "O", "O", "O", "O", "O", "O", "O", "O", "O", "O", "In", "In", "In", "Al", "Al", "Al", "Al", "Al", "Al", "Al", "Al", "Al", "Al", "Al", "Ga", "Ga", "Ga", "Ga", "Ga", "Ga", "Ga", "Ga", "Ga", "Ga", "Ga", "Ga", "Ga", "Ga"], "cell": [[5.785, 0.0, 0.0], [-2.9179, 11.843862, 0.0], [0.0, 0.0, 21.167492]], "positions": [[0.157082, 1.990999, 0.0], [0.157082, 1.990999, 3.017484], [0.157082, 1.990999, 6.034968], [0.157082, 1.990999, 9.052452], [2.77587, 2.116999, 3.017484], [2.77587, 2.116999, 6.034968], [2.77587, 2.116999, 9.052452], [0.026928, 5.853687, 0.0], [0.026928, 5.853687, 3.017484], [0.026928, 5.853687, 6.034968], [0.026928, 5.853687, 9.052452], [2.831387, 5.894978, 3.017484], [2.831387, 5.894978, 6.034968], [2.831387, 5.894978, 9.052452], [0.114387, 9.785463, 0.0], [0.114387, 9.785463, 3.017484], [0.114387, 9.785463, 6.034968], [0.114387, 9.785463, 9.052452], [2.722528, 9.902598, 3.017484], [2.722528, 9.902598, 6.034968], [2.722528, 9.902598, 9.052452], [4.29579, 0.057468, 1.508742], [4.29579, 0.057468, 4.526226], [4.29579, 0.057468, 7.54371], [1.608932, 3.893944, 1.508742], [1.608932, 3.893944, 4.526226], [1.608932, 3.893944, 7.54371], [1.608932, 3.893944, 10.561194], [4.114843, 3.992403, 1.508742], [4.114843, 3.992403, 4.526226], [4.114843, 3.992403, 7.54371], [-1.323788, 7.848258, 1.508742], [-1.323788, 7.848258, 4.526226], [-1.323788, 7.848258, 7.54371], [-1.323788, 7.848258, 10.561194], [1.297678, 7.954128, 1.508742], [1.297678, 7.954128, 4.526226], [1.297678, 7.954128, 7.54371], [-1.413045, 11.827394, 1.508742], [-1.413045, 11.827394, 4.526226], [-1.413045, 11.827394, 7.54371], [-1.413045, 11.827394, 10.561194], [2.962351, 4.040322, 0.0], [2.962351, 4.040322, 3.017484], [2.962351, 4.040322, 6.034968], [2.962351, 4.040322, 9.052452], [-0.109235, 7.778723, 3.017484], [-0.109235, 7.778723, 6.034968], [-0.109235, 7.778723, 9.052452], [1.374997, 1.91109, 1.508742], [1.374997, 1.91109, 4.526226], [1.374997, 1.91109, 7.54371], [1.513877, 9.958215, 1.508742], [1.513877, 9.958215, 4.526226], [1.513877, 9.958215, 7.54371], [1.513877, 9.958215, 10.561194], [4.33982, 1.100389, 0.0], [4.33982, 1.100389, 3.017484], [4.33982, 1.100389, 6.034968], [4.33982, 1.100389, 9.052452], [-1.459147, 10.781283, 3.017484], [-1.459147, 10.781283, 6.034968], [-1.459147, 10.781283, 9.052452], [-0.02691, 4.808947, 1.508742], [-0.02691, 4.808947, 4.526226], [-0.02691, 4.808947, 7.54371], [2.86665, 6.941329, 1.508742], [2.86665, 6.941329, 4.526226], [2.86665, 6.941329, 7.54371], [2.86665, 6.941329, 10.561194], [0.157568, 1.787414, 12.076379], [0.157568, 1.787414, 15.10675], [0.157568, 1.787414, 18.137121], [2.660656, 1.882472, 12.076379], [2.660656, 1.882472, 15.10675], [2.660656, 1.882472, 18.137121], [2.660656, 1.882472, -0.0], [0.096823, 6.017495, 12.076379], [0.096823, 6.017495, 15.10675], [0.096823, 6.017495, 18.137121], [2.86971, 6.164534, 12.076379], [2.86971, 6.164534, 15.10675], [2.86971, 6.164534, 18.137121], [2.86971, 6.164534, -0.0], [0.128359, 9.788474, 12.076379], [0.128359, 9.788474, 15.10675], [0.128359, 9.788474, 18.137121], [2.649931, 9.870816, 12.076379], [2.649931, 9.870816, 15.10675], [2.649931, 9.870816, 18.137121], [2.649931, 9.870816, -0.0], [1.349148, 11.779994, 10.561194], [1.349148, 11.779994, 13.591565], [1.349148, 11.779994, 16.621936], [1.349148, 11.779994, 19.652307], [1.444645, 3.753921, 13.591565], [1.444645, 3.753921, 16.621936], [1.444645, 3.753921, 19.652307], [4.357035, 3.93125, 10.561194], [4.357035, 3.93125, 13.591565], [4.357035, 3.93125, 16.621936], [4.357035, 3.93125, 19.652307], [-1.195611, 7.940478, 13.591565], [-1.195611, 7.940478, 16.621936], [-1.195611, 7.940478, 19.652307], [1.274552, 8.066779, 10.561194], [1.274552, 8.066779, 13.591565], [1.274552, 8.066779, 16.621936], [1.274552, 8.066779, 19.652307], [-1.467916, 11.759352, 13.591565], [-1.467916, 11.759352, 16.621936], [-1.467916, 11.759352, 19.652307], [2.958148, 4.04848, 12.076379], [2.958148, 4.04848, 15.10675], [2.958148, 4.04848, 18.137121], [-0.052054, 7.888323, 12.076379], [-0.052054, 7.888323, 15.10675], [-0.052054, 7.888323, 18.137121], [-0.052054, 7.888323, -0.0], [1.285381, 1.769318, 10.561194], [1.285381, 1.769318, 13.591565], [1.285381, 1.769318, 16.621936], [1.285381, 1.769318, 19.652307], [1.476343, 9.958001, 13.591565], [1.476343, 9.958001, 16.621936], [1.476343, 9.958001, 19.652307], [4.296435, 0.977294, 12.076379], [4.296435, 0.977294, 15.10675], [4.296435, 0.977294, 18.137121], [-1.501198, 10.727232, 12.076379], [-1.501198, 10.727232, 15.10675], [-1.501198, 10.727232, 18.137121], [-1.501198, 10.727232, -0.0], [0.042352, 4.970893, 10.561194], [0.042352, 4.970893, 13.591565], [0.042352, 4.970893, 16.621936], [0.042352, 4.970893, 19.652307], [2.922788, 7.199957, 13.591565], [2.922788, 7.199957, 16.621936], [2.922788, 7.199957, 19.652307]]}, "structure_after_relaxing_A": {"symbols": ["O", "O", "O", "O", "O", "O", "O", "O", "O", "O", "O", "O", "O", "O", "O", "O", "O", "O", "O", "O", "O", "O", "O", "O", "O", "O", "O", "O", "O", "O", "O", "O", "O", "O", "O", "O", "O", "O", "O", "O", "O", "O", "Al", "Al", "Al", "Al", "Ga", "Ga", "Ga", "Ga", "Ga", "Ga", "Ga", "Ga", "Ga", "Ga", "Ga", "Ga", "Ga", "Ga", "Ga", "Ga", "Ga", "Ga", "Ga", "Ga", "Ga", "Ga", "Ga", "Ga", "O", "O", "O", "O", "O", "O", "O", "O", "O", "O", "O", "O", "O", "O", "O", "O", "O", "O", "O", "O", "O", "O", "O", "O", "O", "O", "O", "O", "O", "O", "O", "O", "O", "O", "O", "O", "O", "O", "O", "O", "O", "O", "In", "In", "In", "Al", "Al", "Al", "Al", "Al", "Al", "Al", "Al", "Al", "Al", "Al", "Ga", "Ga", "Ga", "Ga", "Ga", "Ga", "Ga", "Ga", "Ga", "Ga", "Ga", "Ga", "Ga", "Ga"], "cell": [[5.785, 0.0, 0.0], [-2.9179, 11.843862, 0.0], [0.0, 0.0, 21.167492]], "positions": [[0.175515, 1.873865, -0.067566], [0.160812, 1.969419, 2.999649], [0.157082, 1.990999, 6.034968], [0.190694, 1.890812, 9.107517], [2.771932, 2.115078, 3.001738], [2.77587, 2.116999, 6.034968], [2.751766, 2.078454, 9.088449], [0.05531, 5.969433, 0.023907], [0.028423, 5.866889, 3.020491], [0.026928, 5.853687, 6.034968], [0.056387, 5.913598, 9.020668], [2.830501, 5.911621, 3.000456], [2.831387, 5.894978, 6.034968], [2.833886, 5.921806, 9.080892], [0.106807, 9.751795, -0.053973], [0.111536, 9.777055, 3.008127], [0.114387, 9.785463, 6.034968], [0.113851, 9.795884, 9.049512], [2.717031, 9.891388, 3.000508], [2.722528, 9.902598, 6.034968], [2.725544, 9.87345, 9.072016], [4.285414, 0.042084, 1.497168], [4.29579, 0.057468, 4.526226], [4.301652, 0.058454, 7.54546], [1.592073, 3.889285, 1.49751], [1.608932, 3.893944, 4.526226], [1.601992, 3.887896, 7.542831], [1.528252, 3.800509, 10.430466], [4.115862, 4.011405, 1.53475], [4.114843, 3.992403, 4.526226], [4.114404, 3.992933, 7.514793], [-1.296837, 7.854156, 1.435375], [-1.323788, 7.848258, 4.526226], [-1.33057, 7.856719, 7.545164], [-1.265661, 7.893764, 10.622512], [1.286406, 7.96462, 1.445162], [1.297678, 7.954128, 4.526226], [1.298439, 7.965344, 7.542479], [-1.418576, 11.788912, 1.489516], [-1.413045, 11.827394, 4.526226], [-1.411662, 11.813621, 7.544591], [-1.43884, 11.814356, 10.57409], [2.9466, 4.02947, 0.060884], [2.959816, 4.042157, 3.025519], [2.962351, 4.040322, 6.034968], [2.945848, 4.024987, 8.987257], [-0.119877, 7.790658, 2.995434], [-0.109235, 7.778723, 6.034968], [-0.113321, 7.82269, 9.057861], [1.356496, 1.877443, 1.470563], [1.374997, 1.91109, 4.526226], [1.362608, 1.887371, 7.565727], [1.516929, 9.954882, 1.472722], [1.513877, 9.958215, 4.526226], [1.517391, 9.963246, 7.549686], [1.515123, 9.960354, 10.594029], [4.320833, 1.057238, -0.037506], [4.333599, 1.090719, 3.004896], [4.33982, 1.100389, 6.034968], [4.331935, 1.090216, 9.068177], [-1.463584, 10.775343, 3.014775], [-1.459147, 10.781283, 6.034968], [-1.468091, 10.782075, 9.063457], [-0.030782, 4.852664, 1.492272], [-0.02691, 4.808947, 4.526226], [-0.032178, 4.822348, 7.545915], [2.875476, 6.961653, 1.484926], [2.86665, 6.941329, 4.526226], [2.86103, 6.946415, 7.54623], [2.89257, 7.056694, 10.545639], [0.176468, 1.857504, 12.07568], [0.157568, 1.787414, 15.10675], [0.159872, 1.83365, 18.142633], [2.677816, 1.905825, 12.077684], [2.660656, 1.882472, 15.10675], [2.673028, 1.900538, 18.134102], [2.751616, 2.074776, -0.04814], [0.054259, 5.946621, 12.044317], [0.096823, 6.017495, 15.10675], [0.061326, 5.961667, 18.172778], [2.84095, 6.125666, 12.114824], [2.86971, 6.164534, 15.10675], [2.848116, 6.140919, 18.111479], [2.824183, 5.919962, -0.037033], [0.112651, 9.771231, 12.120356], [0.128359, 9.788474, 15.10675], [0.11926, 9.771824, 18.155227], [2.689145, 9.888655, 12.153678], [2.649931, 9.870816, 15.10675], [2.646455, 9.894352, 18.128827], [2.681348, 9.894048, -0.087354], [1.361576, 11.861902, 10.558212], [1.352094, 11.791062, 13.586622], [1.349148, 11.779994, 16.621936], [1.345414, 11.79572, 19.656161], [1.463992, 3.757068, 13.574749], [1.444645, 3.753921, 16.621936], [1.519282, 3.802369, 19.777949], [4.226904, 3.966914, 10.336144], [4.353224, 3.914055, 13.567834], [4.357035, 3.93125, 16.621936], [4.226229, 3.983218, 19.87243], [-1.192238, 7.912957, 13.600851], [-1.195611, 7.940478, 16.621936], [-1.230173, 7.868979, 19.65184], [1.277583, 7.989017, 10.612908], [1.269965, 8.054947, 13.596915], [1.274552, 8.066779, 16.621936], [1.278065, 8.021049, 19.649419], [-1.459239, 11.787784, 13.603547], [-1.467916, 11.759352, 16.621936], [-1.436458, 11.813456, 19.645776], [2.987035, 4.048833, 12.013312], [2.958148, 4.04848, 15.10675], [2.983788, 4.050541, 18.191351], [-0.065753, 7.843124, 12.089004], [-0.052054, 7.888323, 15.10675], [-0.067005, 7.850165, 18.15203], [-0.079135, 7.827204, -0.018817], [1.34688, 1.838722, 10.583345], [1.299687, 1.797995, 13.605751], [1.285381, 1.769318, 16.621936], [1.336867, 1.83486, 19.633854], [1.471842, 9.956621, 13.607324], [1.476343, 9.958001, 16.621936], [1.47163, 9.943631, 19.628508], [4.327469, 1.016173, 12.093864], [4.296435, 0.977294, 15.10675], [4.31194, 0.980218, 18.135786], [-1.475629, 10.761023, 12.088709], [-1.501198, 10.727232, 15.10675], [-1.497877, 10.738864, 18.148167], [-1.478561, 10.747936, -0.02901], [0.011259, 4.878785, 10.525041], [0.046036, 4.953631, 13.594703], [0.042352, 4.970893, 16.621936], [0.011471, 4.902503, 19.702722], [2.919417, 7.195924, 13.59578], [2.922788, 7.199957, 16.621936], [2.899547, 7.078928, 19.683104]]}}, "run_times": ["r²SCAN relaxation of a strained layer in the DFT code, 2 runs (20 atoms): 47 to 49 s each on 16 vCPUs (AMD EPYC).", "r²SCAN bands and permittivity of a strained layer in the DFT code, 2 runs (20 atoms): 74 to 200 s each on 16 vCPUs (AMD EPYC, Intel Xeon).", "r²SCAN, HSE06, dielectric-dependent hybrid and spin–orbit levels of a strained layer in the DFT code, 2 runs (20 atoms): 76 to 144 s each on 16 vCPUs (AMD EPYC).", "r²SCAN relaxation of the superlattice (140 atoms): 105 s on 16 vCPUs (AMD EPYC)."]}